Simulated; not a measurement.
{"formula": "Ca6Au5Sb", "space_group": "Immm", "property": "orbital make-up of the electronic states", "method": {"name": "r²SCAN, with Löwdin's projections of the states", "program": "our DFT code", "known_error": "In our tests on 61 crystals, our DFT code and VASP agreed within 0.05 eV on a centre and 1 point on a share nine times in ten, but another choice of orbitals often changes a share by 10 to 60% of itself, and typically moves a centre by 0.1 eV, or by 0.3 for an early metal's d and 0.7 for a metal's p."}, "notes": ["Our DFT code projects the states on free atoms' orbitals, made orthogonal by Löwdin's method, and our own script averages over energy, so counts and shares are approximate.", "A shell's centre is the mean energy of the middle 80% of its filled states, over all its element's atoms, and its marks are the means around their 10% and 90% points. Its count includes its share of the bonds, so a formally empty shell has one too.", "Energies are from the Fermi level, and states are counted down to −12 eV, or −17 for Sb 5s and Sb 5p. A shell may have gaps between its marks, so its centre is a mean and needn't be a level. Weight in a distant band can pull a mark far out, and the centre too.", "Densities of states are of both spins, and are converged to about 5%, except beside narrow peaks and in dips. Those at the Fermi level are averaged over about 0.1 eV, so beside a steep edge they take in its tail.", "The empty d shell of Ca is projected on for the shares, and not for the counts.", "The d shell of Ca is wide enough to take in part of the neighbours' states, so its weight at the Fermi level can be too high.", "These states are calculated without spin–orbit coupling, which would split Au 5d and Sb 5p."], "caution": "Some of these results are doubtful; see the notes after them.", "structure": {"cell": {"a": 5.106, "b": 7.378, "c": 15.549}, "sites": [["Ca", "4g", 0, 0.243, 0], ["Ca", "8l", 0, 0.2526, 0.3312], ["Au", "2b", 0, 0.5, 0.5], ["Au", "4i", 0, 0, 0.1648], ["Au", "4j", 0.5, 0, 0.327], ["Sb", "2c", 0.5, 0.5, 0]], "relaxed_in": "r²SCAN", "starting_structure": "a calculated one from the Alexandria database"}, "values": {"filled_shells": {"Au 5d": {"electrons_per_atom": 9.9, "centre_eV": -4.62, "lower_mark_eV": -5.1, "upper_mark_eV": -4.0}, "Sb 5s": {"electrons_per_atom": 1.8, "centre_eV": -9.45, "lower_mark_eV": -9.7, "upper_mark_eV": -6.4}, "Sb 5p": {"electrons_per_atom": 4.8, "centre_eV": -2.37, "lower_mark_eV": -4.7, "upper_mark_eV": -1.0}}, "states_at_the_fermi_level_per_eV_per_atom": 0.44, "mean_states_per_eV_per_atom_in_ranges_from_the_fermi_level": {"−1.5 to 0 eV": 0.29, "−0.3 to 0 eV": 0.45, "0 to 0.3 eV": 0.52, "0 to 1.5 eV": 0.46}, "shares_at_the_fermi_level_percent": {"Ca 3d": 47, "Sb 5p": 3, "Au 5d": 3, "the rest": 46}, "states_at_the_fermi_level_per_eV_per_atom_of_its_element": {"Ca 3d": 0.41, "Au 5d": 0.035, "Sb 5s": 0.015, "Sb 5p": 0.18}}, "ground_state": {"method": "r²SCAN", "program": "our DFT code", "energy_above_hull_meV_per_atom": 53, "magnetic_order": "none"}, "notes_on_the_results": {"notes": ["Within 1.5 eV of the Fermi level the density of states, per eV and atom and averaged over about 0.1 eV, is highest (0.54) at +0.20 eV. Within 1.5 eV of the Fermi level it is lowest (0.13) at −0.85 eV.", "The rest of the states lies in shells that aren't named, such as most elements' outer s, or in no orbital, as between the atoms. At the Fermi level it is so large that the named shells are a poor description. Most metals' empty p shells aren't projected on, so their neighbours' counts and shares take in part of that weight."]}, "run_times": {"this_property": ["Our DFT code, r²SCAN single point with density of states, 2 runs (12 atoms, 8×8×8 k-mesh, 14×14×14 k-mesh for the density of states): 71 s each on 16 vCPUs (AMD EPYC).", "Of these, the runs added for the analysis of the shells (methods run: r²SCAN) used 19 vCPU-minutes.", "Of these, the runs added for the analysis of the Fermi level (methods run: r²SCAN) used 19 vCPU-minutes.", "A calculation may also rest on runs that weren't added for it."]}}